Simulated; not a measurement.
{"formula": "Sr6PtAu3", "space_group": "P2_1/c", "property": "relaxed structure and formation energy", "method": {"name": "r²SCAN", "program": "our DFT code", "known_error": "On alloys and other crystals with few anions or none in our tests, it missed measured formation enthalpies by 0.05 eV per atom and volumes by 1.5% on average. Its competing phases and elements may have used any of our builds. Put on one zero, their energies agreed within 0.13 meV per atom in nine of ten, but about one magnetic run in fifty ended in another state."}, "notes": ["A learned potential took the relaxation's first steps, and DFT finished it. No distortion of lower symmetry was looked for, except any that an order of spins or orbitals brings, so the crystal may be unstable against one.", "The values with spin–orbit coupling rest on a further run, with no atom moved. All the others leave it out. In our tests on six compounds, our DFT code and VASP differed by 0.01 eV per atom on average in the coupling's effect on the formation energy.", "The hull is built from a list of measured and predicted phases of these elements, in the same method. Most of those were relaxed by a learned potential and then loosely by DFT, which in a few left the potential's cell as it was.", "In our tests the cohesive energies of 22 transition metals missed by 0.4 eV per atom on average, and a compound carries its elements' errors in proportion.", "The states at the Fermi level are averaged over about 0.1 eV.", "A label such as Sr1 counts that element's sites, in the structure's order.", "The formation energy is relative to fcc Sr (ferromagnetic in r²SCAN, unlike the real metal; the moments lower that metal by about 8 meV per Sr atom), fcc Pt and fcc Au.", "Our list of phases has no other structure of this formula, so none was compared."], "structure": {"cell": {"a": 7.579, "b": 8.253, "c": 13.37, "beta": 123.4}, "sites": [["Sr", "4e", 0.088, 0.0523, 0.2449], ["Sr", "4e", 0.2399, 0.686, 0.0741], ["Sr", "4e", 0.3901, 0.1744, 0.0694], ["Pt", "2a", 0, 0, 0], ["Au", "2d", 0.5, 0, 0.5], ["Au", "4e", 0.3026, 0.1074, 0.7545]], "relaxed_in": "r²SCAN", "before_relaxation": {"source": "a calculated one from the Alexandria database", "space_group": "P2_1/c", "cell": {"a": 7.598, "b": 8.329, "c": 13.419, "beta": 123.4}, "sites": [["Sr", "4e", 0.0865, 0.0519, 0.2449], ["Sr", "4e", 0.2365, 0.686, 0.0731], ["Sr", "4e", 0.3916, 0.1737, 0.0691], ["Pt", "2a", 0, 0, 0], ["Au", "2d", 0.5, 0, 0.5], ["Au", "4e", 0.3027, 0.1091, 0.7532]]}}, "values": {"formation_energy_eV_per_atom": -0.69, "energy_above_hull_meV_per_atom": 36, "cohesive_energy_eV_per_atom": 3.36, "band_gap_eV": 0.0, "states_at_fermi_level_per_eV_per_atom": 0.52, "unenhanced_sommerfeld_coefficient_mJ_per_K2_per_mol_of_atoms": 1.22, "density_g_per_cm3": 6.24, "volume_Å3_per_atom": 34.91, "magnetic_order": "none", "formation_energy_with_spin_orbit_eV_per_atom": -0.672, "band_gap_with_spin_orbit_eV": 0.0, "states_at_fermi_level_with_spin_orbit_per_eV_per_atom": 0.53, "dimensions_of_bonding": 3, "is_polar": false, "nearest_neighbours_Å": {"Sr–Pt": 2.94, "Sr–Au": 3.06}, "neighbours": {"Sr1": "1 Pt at 2.99 Å and 3 Au (1 at 3.14, 1 at 3.21 and 1 at 3.24 Å)", "Sr2": "1 Pt at 3.00 Å, 4 Au (3 at 3.06 to 3.38 and 1 at 4.09 Å) and 1 Sr at 3.98 Å", "Sr3": "1 Pt at 2.94 Å and 4 Au (3 at 3.10 to 3.41 and 1 at 3.92 Å)", "Pt": "6 Sr (2 at 2.94, 2 at 2.99 and 2 at 3.00 Å) [octahedron]", "Au1": "6 Sr (2 at 3.06, 2 at 3.10 and 2 at 3.14 Å) [octahedron, angles 86 to 94°]", "Au2": "8 Sr (6 at 3.21 to 3.41 and 2 at 3.92 to 4.09 Å)"}, "lowest_mixture_of_other_formulas": [{"formula": "Sr5Au4", "space_group": "Pnma", "share_of_atoms": 0.6, "formation_energy_eV_per_atom": -0.751, "structure_is_by_analogy": true}, {"formula": "Sr7Pt3", "space_group": "Pnma", "share_of_atoms": 0.333, "formation_energy_eV_per_atom": -0.664, "structure_is_from": "the Materials Project"}, {"formula": "SrAu", "space_group": "P2_1/m", "share_of_atoms": 0.067, "formation_energy_eV_per_atom": -0.822, "structure_is_from": "the Materials Project"}], "energy_above_that_mixture_meV_per_atom": 36}, "notes_on_the_results": {"notes": ["No lower state came from starting with parallel spins."]}, "run_times": {"relaxation_and_ground_state": ["The learned potential PET-MAD, first guess at the structure, which DFT may not use (20 atoms): 23 s on 4 vCPUs (AMD EPYC).", "Our DFT code, r²SCAN single point, 5 runs (20 atoms): from 13 s (60 k-points, light settings) to 71 s (60 k-points, spin-polarised, light settings) on 16 vCPUs, summing to 3.2 min.", "Our DFT code, r²SCAN relaxation (20 atoms, 60 k-points, 5 steps): 50 s on 16 vCPUs (Intel Xeon).", "Our DFT code, r²SCAN single point with band energies (20 atoms, 72 k-points, bands at 119 k-points): 60 s on 16 vCPUs (Intel Xeon).", "Our DFT code, r²SCAN single point with density of states (20 atoms, 36 k-points, 288-point k-mesh for the density of states): 66 s on 16 vCPUs (Intel Xeon).", "Our DFT code, r²SCAN+SOC single point with density of states (20 atoms, 36 k-points, 288-point k-mesh for the density of states): 4.9 min on 16 vCPUs (Intel Xeon).", "Together these used 3.0 vCPU-hours."]}}